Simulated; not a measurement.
{"formula": "Mg2Zn2Al3", "space_group": "C2/m", "property": "orbital make-up of the electronic states", "method": {"name": "r²SCAN, with Löwdin's projections of the states", "program": "our DFT code", "known_error": "In our tests on 61 crystals, our DFT code and VASP agreed within 0.05 eV on a centre and 1 point on a share nine times in ten, but another choice of orbitals often changes a share by 10 to 60% of itself, and typically moves a centre by 0.1 eV, or by 0.3 for an early metal's d and 0.7 for a metal's p."}, "notes": ["Our DFT code projects the states on free atoms' orbitals, made orthogonal by Löwdin's method, and our own script averages over energy, so counts and shares are approximate.", "A shell's centre is the mean energy of the middle 80% of its filled states, over all its element's atoms, and its marks are the means around their 10% and 90% points. Its count includes its share of the bonds, so a formally empty shell has one too.", "In our tests against measurement (in arXiv:1505.05245 and arXiv:2007.11150), r²SCAN put the d states of Zn and Cd 1.6 to 3.2 eV too high.", "Energies are from the Fermi level, and states are counted down to −17 eV. A shell may have gaps between its marks, so its centre is a mean and needn't be a level. Weight in a distant band can pull a mark far out, and the centre too.", "Densities of states are of both spins, and are converged to about 5%, except beside narrow peaks and in dips. Those at the Fermi level are averaged over about 0.1 eV, so beside a steep edge they take in its tail."], "caution": "Some of these results are doubtful; see the notes after them.", "values": {"filled_shells": {"Zn 3d": {"electrons_per_atom": 10.0, "centre_eV": -7.91, "lower_mark_eV": -8.2, "upper_mark_eV": -7.6}, "Al 3p": {"electrons_per_atom": 2.7, "centre_eV": -3.71, "lower_mark_eV": -7.9, "upper_mark_eV": -0.7}}, "states_at_the_fermi_level_per_eV_per_atom": 0.33, "mean_states_per_eV_per_atom_in_ranges_from_the_fermi_level": {"−1.5 to 0 eV": 0.35, "−0.3 to 0 eV": 0.32, "0 to 0.3 eV": 0.33, "0 to 1.5 eV": 0.34}, "shares_at_the_fermi_level_percent": {"Al 3p": 46, "Zn 3d": 1, "the rest": 53}, "states_at_the_fermi_level_per_eV_per_atom_of_its_element": {"Zn 3d": 0.009, "Al 3p": 0.35}}, "structure": {"cell": {"a": 9.386, "b": 4.01, "c": 6.646, "beta": 97.97}, "sites": [["Mg", "4i", 0.376, 0, 0.654], ["Zn", "4i", 0.0885, 0, 0.6524], ["Al", "2a", 0, 0, 0], ["Al", "4i", 0.3106, 0, 0.1258]], "relaxed_in": "r²SCAN", "starting_structure": "a calculated one from the Alexandria database"}, "ground_state": {"method": "r²SCAN", "program": "our DFT code", "energy_above_hull_meV_per_atom": 65, "magnetic_order": "none"}, "notes_on_the_results": {"notes": ["Within 1.5 eV of the Fermi level the density of states, per eV and atom and averaged over about 0.1 eV, is highest (0.39) at −1.25 eV. Within 1.5 eV of the Fermi level it is lowest (0.29) at +1.25 eV.", "The rest of the states lies in shells that aren't named, such as most elements' outer s, or in no orbital, as between the atoms. At the Fermi level it is so large that the named shells are a poor description. Most metals' empty p shells aren't projected on, so their neighbours' counts and shares take in part of that weight."]}, "run_times": {"this_property": ["Our DFT code, r²SCAN single point with density of states (7 atoms, 600 k-points, 3,240-point k-mesh for the density of states): 22 s on 16 vCPUs (AMD EPYC)."]}}